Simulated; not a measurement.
{"material": "amorphous Si₇₀Ge₃₀ oxide", "nominal_atomic_percent": {"Ge": 10.0, "O": 66.67, "Si": 23.33}, "how_its_cells_were_made": "The learned potential PET-MAD-S 1.6 cooled 6 melts of about 100 atoms (starting temperature 4000 to 4500 K) at 88 to 99 K/ps, with its pressure corrected to DFT's, to 45% of their starting temperature, and then to 300 K in a few ps. VASP, in r²SCAN+rVV10 without spin, then relaxed each glass's atoms and volume at 0 K. Springs kept the hot anions from pairing. So fast a quench leaves more disorder than a real glass has, and the composition may really crystallise or unmix.", "cell": "Number 1 of 6. One cell's values scatter about the glass's.", "atoms_in_the_cell": {"Ge": 10, "O": 66, "Si": 23}, "structure": {"method": "A learned potential's quench, last relaxed in r²SCAN+rVV10 by our DFT code.", "cubic_cell_side_angstrom": 11.626, "positions_angstrom": {"Ge": [[7.55, 1.18, 5.51], [3.42, 3.38, 1.28], [8.38, 2.39, 11.45], [6.96, 6.07, 8.45], [9.78, 4.94, 7.93], [10.3, 2.53, 6.31], [5.56, 4.19, 10.76], [2.4, 5.75, 3.38], [7.52, 9.15, 8.69], [10.14, 9.44, 7.67]], "O": [[10.1, 5.67, 9.45], [5.72, 2.09, 8.38], [8.23, 6.33, 5.25], [10.7, 8.85, 9.21], [7.21, 10.86, 0.89], [5.97, 1.9, 5.75], [9.31, 8.28, 6.67], [4.02, 3.06, 4.41], [5.79, 5.14, 4.7], [9.38, 11.18, 2.21], [11.41, 5.43, 11.57], [7.56, 9.48, 3.11], [5.18, 8.78, 2.34], [9.97, 6.63, 2.28], [3.56, 0.77, 9.37], [8.65, 2.03, 6.55], [8.19, 1.25, 3.91], [4.24, 3.62, 9.78], [11.35, 1.25, 5.66], [3.53, 1.7, 6.97], [6.05, 5.63, 9.89], [2.47, 2.81, 11.55], [4.83, 4.3, 0.74], [7.83, 7.47, 9.04], [8.03, 4.77, 7.94], [2.46, 4.47, 2.22], [0.7, 9.23, 11.3], [5.5, 11.24, 8.04], [10.75, 3.46, 4.84], [10.41, 5.91, 6.63], [3.1, 5.38, 4.95], [0.94, 7.17, 9.73], [11.42, 10.24, 6.84], [8.76, 10.32, 8.23], [8.39, 0.78, 10.7], [7.3, 7.08, 2.13], [3.13, 9.48, 3.96], [5.81, 0.47, 10.57], [3.57, 1.91, 2.21], [8.94, 8.75, 1.02], [10.57, 7.61, 4.55], [10.75, 1.55, 3.01], [6.44, 9.06, 7.32], [3.35, 7.09, 2.86], [8.81, 6.12, 0.1], [1.72, 6.96, 0.56], [1.34, 0.46, 7.94], [7.32, 11.16, 6.0], [2.35, 10.36, 6.27], [10.6, 3.4, 7.79], [1.95, 2.79, 8.91], [6.86, 3.09, 11.0], [1.54, 9.58, 8.71], [2.12, 5.05, 10.32], [6.17, 7.7, 4.52], [8.61, 2.08, 1.52], [2.7, 9.21, 1.43], [9.56, 3.59, 11.01], [7.11, 9.9, 10.2], [3.26, 0.45, 4.39], [0.3, 8.39, 2.27], [4.67, 3.99, 6.72], [1.51, 2.32, 3.91], [6.13, 6.43, 6.95], [0.7, 6.06, 3.5], [4.88, 10.4, 5.6]], "Si": [[7.18, 11.32, 10.97], [2.66, 3.56, 10.13], [0.59, 8.74, 9.75], [5.16, 0.74, 9.13], [8.74, 7.15, 1.36], [2.56, 1.44, 8.27], [6.53, 8.22, 3.04], [1.32, 8.49, 0.99], [6.02, 10.49, 6.7], [4.4, 4.43, 5.18], [6.6, 6.39, 5.39], [9.92, 5.18, 10.98], [8.3, 10.06, 1.79], [11.58, 2.14, 4.26], [5.01, 2.42, 6.95], [9.63, 7.01, 5.72], [1.27, 10.55, 7.43], [3.38, 10.61, 5.06], [11.23, 7.18, 3.13], [9.23, 1.11, 2.66], [3.08, 1.91, 3.76], [3.6, 8.66, 2.66], [1.11, 6.12, 10.94]]}}, "density": {"method": "The volume that VASP's r²SCAN+rVV10 gave after the learned potential's quench.", "known_error": "It was 4% from the measured density (root mean square) in 45 oxide glasses and dense films.", "caution": "Some of these results are doubtful; see the notes after them.", "g_per_cm3": 2.57, "notes_on_the_results": {"caution": ["In this cell, 8.5% of the volume lies over 2.2 Å from any atom, where another cell of this glass has 2%. Such holes can put the density, the conductivity and the dielectric constants far under a dense film's."]}}, "thermal_conductivity": {"method": "Calculated by the harmonic theory of Allen and Feldman, in r²SCAN+rVV10 without spin, by our plane-wave PAW DFT code. That relaxed the cell's atoms again at its volume, to 0.003 eV/Å, and found its force constants by perturbation theory, at 500 eV and Γ. They were interpolated to 4×4×4 wavevectors, with the long-ranged forces of the Born charges. A mode's diffusivity sums its couplings to the others by the heat flux, and we gave that sum's delta function a Gaussian's standard deviation of 1.4 meV, which is four spacings of the lower half of the modes. The modes have Bose–Einstein statistics, and the structure is frozen at every temperature. Anharmonicity, the long free paths of sound waves, any electrons' heat and a film's interfaces are left out.", "known_error": "It usually reads low, and it failed its check on films. For about 55 bulk oxide glasses at room temperature, it gave a median 0.8 of the measured value, and 0.65 to 1.1 for eight in ten. About a quarter of those were measured as diffusivities, which we multiplied by our own heat capacities. For 19 oxide and nitride films the median was 0.8 too, but that range was 0.5 to 1.6, and it predicted the changes between one laboratory's films no better than assuming none. In–Zn and In–Ga–Zn oxides read 0.45 to 0.75, and no oxide of Hf or Zr could be checked. Other temperatures are nearly unchecked, and the cold values can be much lower still, as Si₃N₄'s was at 100 K.", "at_300_k_w_per_m_k": 0.713, "along_x_y_and_z_at_300_k_w_per_m_k": [0.757, 0.65, 0.734], "by_temperature_w_per_m_k": {"100 K": 0.404, "150 K": 0.531, "200 K": 0.613, "250 K": 0.67, "300 K": 0.713, "400 K": 0.773, "500 K": 0.811, "600 K": 0.836}}, "dielectric_response": {"method": "Perturbation theory in r²SCAN+rVV10 by our DFT code, on a shifted 2×2×2 mesh, with the ions' part from the harmonic modes at Γ. One soft mode can dominate that part in a cell.", "known_error": "These weren't themselves checked against measurements. In 356 oxide cells both constants were a median 2% above those of a method in VASP, whose static constant erred by about 25% against measured oxides. That one was 1.6 to 1.8 times too high for five of nine films with much La or Zr, and only 0.4 to 0.6 of the four highest measured constants, those of Nb₂O₅, SrTa₂O₆, LaLuO₃ and a bismuth borate.", "electronic_dielectric_constant": 2.22, "static_dielectric_constant": 4.07, "mean_born_charges_e": {"Ge": 3.15, "O": -1.6, "Si": 3.21}}, "run_times": ["r²SCAN+rVV10 relaxation, perturbation theory with a field and Allen–Feldman sums in our DFT code (99 atoms): 494 s on 16 vCPUs (AMD EPYC)."]}